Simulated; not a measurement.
{"formula": "CaFeTaO5", "space_group": "C2/c", "property": "magnetic ground state among collinear orders", "method": {"name": "r²SCAN+U (U = 2.5 eV on Fe)", "program": "dft", "known_error": "On oxides and halides with a U in our tests, it told rightly whether a magnet has a net moment or is an antiferromagnet in 158 of 184, missed measured ordered moments by 0.3 μB on average, and gave an order to 10 of 11 that really have none. Its competing phases and elements may have used any of our builds. Put on one zero, their energies agreed within 0.13 meV per atom in nine of ten, but about one magnetic run in fifty ended in another state."}, "notes": ["The moments are spins alone, and a site's is that within a sphere whose radius is about 0.4 of its atom's shortest bond.", "A label such as O2 counts that element's sites, in the structure's order.", "The values with spin–orbit coupling rest on a further run, with no atom moved and the spins started along c. All the others leave it out.", "In our tests on oxides, the gap in r²SCAN with a U missed measured ones by 0.5 eV on average, and was about as often too wide as too narrow."], "caution": "Some of these results are doubtful; see the notes after them.", "structure": {"cell": {"a": 6.805, "b": 9.145, "c": 7.462, "beta": 114.26}, "sites": [["Ca", "4e", 0, 0.328, 0.25], ["Fe", "4e", 0, 0.6836, 0.25], ["Ta", "4a", 0, 0, 0], ["O", "4e", 0, 0.0694, 0.25], ["O", "8f", 0.1046, 0.2008, 0.6013], ["O", "8f", 0.1944, 0.4492, 0.9184]], "relaxed_in": "r²SCAN+U (U = 2.5 eV on Fe)", "starting_structure": "a calculated one from the Open Quantum Materials Database"}, "values": {"magnetic_order": "antiferromagnetic", "kind_of_order_is_decided_in_this_method": true, "net_moment_μB_per_formula_unit": 0.0, "site_moments_μB": {"Fe": [3.76, -3.76], "O2": [0.12, -0.12], "O3": [0.14, -0.14]}, "with_spin_orbit": {"sizes_of_spin_moments_μB": {"Fe": 3.75}}, "without_it_on_the_same_k_points": {"sizes_of_spin_moments_μB": {"Fe": 3.75}}, "list_of_orders": [{"order": "the ground state's order (spins opposed in none of the Fe–Fe pairs at 4.07 Å and all at 5.02 Å)", "energy_meV_per_magnetic_atom": -19.3}, {"order": "spins opposed in half of the Fe–Fe pairs at 4.07 Å and none at 5.02 Å", "energy_meV_per_magnetic_atom": -15.7}, {"order": "spins opposed in half of the Fe–Fe pairs at 4.07 Å and half at 5.02 Å", "energy_meV_per_magnetic_atom": -15.1}, {"order": "spins opposed in all of the Fe–Fe pairs at 4.07 Å and all at 5.02 Å", "energy_meV_per_magnetic_atom": -11.9}, {"order": "parallel spins", "energy_meV_per_magnetic_atom": 0}]}, "ground_state": {"method": "r²SCAN+U", "program": "dft", "energy_above_hull_meV_per_atom": 47}, "notes_on_the_results": {"notes": ["By their coarse meshes of k-points, the list's energies can be several meV off.", "In a separate calculation of its elastic constants at 0 K, a strain lowered the structure's energy, so it came out mechanically unstable. These values are for it undistorted.", "Spins are parallel out to 4.07 Å, and opposed in all of the Fe–Fe pairs at 5.02 Å and in all at 5.70 Å. The spins form alternating (1 0 −1) layers, 3.0 Å apart.", "This is the lowest state found from 11 collinear starts. The list's distances and energies, per Fe, are from rougher runs with fewer k-points, on the structure relaxed from parallel spins. With the full k-points, and relaxed only where that promised a gain, this state lies 19.2 meV per Fe below parallel spins. Relaxing this order promised next to no gain, so its structure is the one to which the parallel start relaxed. The list leaves out further states, from −11.2 up."]}}